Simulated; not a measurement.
{"formula": "K4AmO4", "space_group": "C2/m", "property": "effective masses", "method": {"name": "r²SCAN without spin–orbit coupling or phonons, as the bare bands' conductivity masses, averaged over each edge's carriers at 300 K", "program": "The DFT code and BoltzTraP2 26.3.1", "known_error": "We have no test on magnets or on f bands, whose masses depend strongly on the functional."}, "notes": ["A carrier's mass is the harmonic mean over directions.", "The distance to the next band is the least at one k-point, among the states within 0.1 eV of the edge.", "A density-of-states mass is that of one band with both spins which would hold as many carriers.", "The moments are held in their order, which a real crystal may have lost at 300 K. Another order, even of nearly the same energy, can halve or double a heavy mass.", "Values are capped at 50 mₑ. A heavier mass is only rough, and the interpolation's noise can make it far too light.", "In reality an actinide's 5f bands are much changed by spin–orbit coupling and by correlation, which are left out, so the figures for any edge that is made of them are only a rough guide.", "The remaining notes are on the crystal's structure and ground state.", "Nearly all the compounds of Am from which the hull is built are copies of like elements' compounds, so a missing competing phase is likelier than usual.", "A partly filled 5f shell has several states in r²SCAN, and a calculation can end in one that is up to 0.1 eV per atom above the lowest, with another gap and another ranking of the magnetic orders. In our tests against measurement, r²SCAN bound trivalent americium too weakly, by about 0.8 eV for each Am atom, and tetravalent by 0.4. So it can make americium divalent where it really isn't.", "r²SCAN puts the filled 5f levels of americium too high and the empty ones too low, so the real gap may be much wider than r²SCAN's, as it was by 1.5 to 2 eV in our tests of three dioxides.", "The ground state's two gaps alone don't show whether spin–orbit coupling has inverted the bands.", "r²SCAN can choose the wrong magnetic order, or give one to a crystal that really has none."], "caution": "Some of these results are doubtful; see the notes after them.", "structure": {"cell": {"a": 12.613, "b": 3.678, "c": 8.837, "beta": 120.7}, "sites": [["K", "4i", 0.2084, 0, 0.8257], ["K", "4i", 0.3767, 0, 0.5955], ["Am", "2a", 0, 0, 0], ["O", "4i", 0.1737, 0, 0.2502], ["O", "4i", 0.4328, 0, 0.0947]], "relaxed_in": "r²SCAN", "starting_structure": "a guess, made by putting other elements into another crystal's structure, with its cell estimated from like compounds, by learned potentials and a fit to DFT's volumes"}, "values": {"electron_mass_mₑ": 1.5, "electron_masses_by_direction_mₑ": {"along b": 0.69, "at 2° from a": 2.2, "at 2° from the normal to the ab plane": 14}, "electron_density_of_states_mass_mₑ": 1.8, "effective_density_of_conduction_states_at_300_K_per_cm3": 6e+19, "conduction_bottom_at": "Γ", "distance_to_the_next_conduction_band_of_its_spin_eV": 0.54, "distance_to_the_conduction_bottom_of_the_other_spin_eV": 0.03, "hole_mass_mₑ": 1.2, "hole_masses_by_direction_mₑ": {"along b": 0.42, "at 3° from a": 29, "at 3° from the normal to the ab plane": "over 50"}, "hole_density_of_states_mass_mₑ": 3.2, "effective_density_of_valence_states_at_300_K_per_cm3": 1.4e+20, "valence_top_at": "Γ", "distance_to_the_next_valence_band_of_its_spin_eV": 0.88, "distance_to_the_valence_top_of_the_other_spin_eV": 1.86}, "ground_state": {"method": "r²SCAN", "program": "dft", "energy_above_hull_meV_per_atom": 30, "magnetic_order": "ferromagnetic", "kind_of_order_is_decided_in_this_method": false}, "notes_on_the_results": {"notes": ["Spin–orbit coupling, which is left out, takes much of r²SCAN's gap, so the real masses may be far from these, and even several times lighter.", "Holes, whose edge lies at Γ: 0.42 mₑ along b, 28.8 at 3° from a and 320 at 3° from the normal to the ab plane, with a harmonic mean of 1.23. Their density-of-states mass, that of one band with both spins which would hold as many carriers as all their valleys do, is 3.18 mₑ. At the edge's own wavevector, the next band of its spin lies 1.03 eV lower. Among the states within 0.1 eV of the edge, that vertical distance falls to about 0.88 eV. The other spin's edge lies about 1.86 eV lower.", "The gap of these bands, 0.18 eV, is well under HSE06's, 1.47, so their edges may be other states than the real ones, or have other shapes.", "The remaining notes are on the crystal's structure and ground state.", "The ground state's moments on americium are the spins alone, without the orbital moments that spin–orbit coupling brings. The real moments on americium, and their order, may be quite different, or they may vanish.", "The magnetic order is undecided, since the lowest states are too close to rank with confidence."]}, "run_times": {"this_property": ["r²SCAN single point with band energies, 5 runs (9 atoms, 288 k-points, spin-polarised): from 18 s (bands at 320 k-points) to 42 s (bands at 258 k-points) on 16 vCPUs, summing to 2.7 min.", "BoltzTraP2, band interpolation and Boltzmann transport (9 atoms, 3 bands, 602 irreducible k-points): 5 s on 4 vCPUs (AMD EPYC).", "Together these used 43 vCPU-minutes."]}}